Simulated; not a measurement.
{"formula": "Eu2IrGa3", "space_group": "P6_3/mmc", "property": "shifts of the vibrations at Γ with pressure", "method": {"name": "harmonic modes at Γ, from force constants by displacements in r²SCAN, in cells with 2% less and more volume, with the shape and atoms relaxed, in the same magnetic order", "program": "The DFT code, with our own scripts for the modes and their slopes", "known_error": "In our only test on a metal, Sb, the slope was nearly twice the measured one, while in 14 insulators without moments, half of 62 measured slopes, all under 10 cm⁻¹ per GPa, were met within 0.4."}, "notes": ["A Grüneisen parameter is −d ln ν/d ln V, and a slope is that times the frequency over the bulk modulus, both at zero pressure and 0 K.", "In our tests, two codes' Grüneisen parameters differed by up to 0.15 for lines above 170 cm⁻¹, and mostly by up to 0.4 for those from 90 to 150, and none under 90 was compared. For a line near 90 cm⁻¹ that pressure softens fast, they were −5.9 and −4.4.", "In our tests on 20 non-magnetic metals in r²SCAN, 1.5 times the k-points along each axis changed the highest line's Grüneisen parameter by 3% or less in 18, and by 10 and 14% in the other two.", "The magnetic order lowers the symmetry, and so splits some lines. Their means are given.", "The k-points can move a metal's low modes far: in our tests a denser mesh raised one by half in one metal, and made a large imaginary one real in another.", "The values leave out spin–orbit coupling.", "The remaining notes are on the crystal's structure and ground state.", "r²SCAN puts Eu's filled 4f levels too high, which narrows the gap of a compound of divalent Eu or closes it, and its volume can be 5% too small.", "r²SCAN can choose the wrong magnetic order in a metal."], "caution": "Some of these results are doubtful; see the notes after them.", "values": {"highest_mode_slope_cm-1_per_GPa": 3.5, "highest_mode_gruneisen_parameter": 1.24, "least_gruneisen_parameter_of_modes_from_50_cm-1": 0.5, "modes": [{"frequency_cm-1": 63, "symmetry": "E2u", "allowed_in": "neither Raman nor infrared", "gruneisen_parameter": 2.5, "slope_cm-1_per_GPa": 2.0, "kinetic_energy_and_motion": "Eu 82%"}, {"frequency_cm-1": 81, "symmetry": "B1g", "allowed_in": "neither Raman nor infrared", "gruneisen_parameter": 1.5, "slope_cm-1_per_GPa": 1.6, "kinetic_energy_and_motion": "Eu 97%"}, {"frequency_cm-1": 86, "symmetry": "E2g", "allowed_in": "Raman", "gruneisen_parameter": 0.5, "slope_cm-1_per_GPa": 0.5, "kinetic_energy_and_motion": "Eu 61%, Ga 39%"}, {"frequency_cm-1": 89, "symmetry": "E1u", "allowed_in": "infrared", "gruneisen_parameter": 2.4, "slope_cm-1_per_GPa": 2.8, "kinetic_energy_and_motion": "Ir 59%, Eu 35%"}, {"frequency_cm-1": 90, "symmetry": "E2u", "allowed_in": "neither Raman nor infrared", "gruneisen_parameter": 2.1, "slope_cm-1_per_GPa": 2.5, "kinetic_energy_and_motion": "Ir 84%"}, {"frequency_cm-1": 100, "symmetry": "E1g", "allowed_in": "Raman", "gruneisen_parameter": 1.5, "slope_cm-1_per_GPa": 1.9, "kinetic_energy_and_motion": "Eu 97%"}, {"frequency_cm-1": 103, "symmetry": "A1g", "allowed_in": "Raman", "gruneisen_parameter": 1.2, "slope_cm-1_per_GPa": 1.6, "kinetic_energy_and_motion": "Eu 97%"}, {"frequency_cm-1": 104, "symmetry": "B2u", "allowed_in": "neither Raman nor infrared", "gruneisen_parameter": 1.3, "slope_cm-1_per_GPa": 1.7, "kinetic_energy_and_motion": "Eu 96%"}, {"frequency_cm-1": 111, "symmetry": "A2u", "allowed_in": "infrared", "gruneisen_parameter": 1.4, "slope_cm-1_per_GPa": 2.1, "kinetic_energy_and_motion": "Eu 50%, Ir 46%"}, {"frequency_cm-1": 111, "symmetry": "A2g", "allowed_in": "neither Raman nor infrared", "gruneisen_parameter": 2.0, "slope_cm-1_per_GPa": 2.9, "kinetic_energy_and_motion": "Ga 100%"}, {"frequency_cm-1": 114, "symmetry": "B1u", "allowed_in": "neither Raman nor infrared", "gruneisen_parameter": 1.9, "slope_cm-1_per_GPa": 2.8, "kinetic_energy_and_motion": "Ga 100%"}, {"frequency_cm-1": 114, "symmetry": "E2g", "allowed_in": "Raman", "gruneisen_parameter": 1.6, "slope_cm-1_per_GPa": 2.4, "kinetic_energy_and_motion": "Ga 81%, Eu 19%"}, {"frequency_cm-1": 123, "symmetry": "E1u", "allowed_in": "infrared", "gruneisen_parameter": 1.6, "slope_cm-1_per_GPa": 2.5, "kinetic_energy_and_motion": "Ga 71%, Eu 18%"}, {"frequency_cm-1": 130, "symmetry": "B2u", "allowed_in": "neither Raman nor infrared", "gruneisen_parameter": 1.1, "slope_cm-1_per_GPa": 1.8, "kinetic_energy_and_motion": "Ir 93%"}, {"frequency_cm-1": 153, "symmetry": "E1u", "allowed_in": "infrared", "gruneisen_parameter": 1.7, "slope_cm-1_per_GPa": 3.4, "kinetic_energy_and_motion": "Ga 94%"}, {"frequency_cm-1": 159, "symmetry": "E1g", "allowed_in": "Raman", "gruneisen_parameter": 1.4, "slope_cm-1_per_GPa": 3.0, "kinetic_energy_and_motion": "Ga 97%"}, {"frequency_cm-1": 160, "symmetry": "E2g", "allowed_in": "Raman", "gruneisen_parameter": 1.6, "slope_cm-1_per_GPa": 3.4, "kinetic_energy_and_motion": "Ga 80%, Eu 20%"}, {"frequency_cm-1": 169, "symmetry": "E2u", "allowed_in": "neither Raman nor infrared", "gruneisen_parameter": 1.4, "slope_cm-1_per_GPa": 2.9, "kinetic_energy_and_motion": "Ga 94%"}, {"frequency_cm-1": 174, "symmetry": "B1g", "allowed_in": "neither Raman nor infrared", "gruneisen_parameter": 1.0, "slope_cm-1_per_GPa": 2.3, "kinetic_energy_and_motion": "Ga 97%"}, {"frequency_cm-1": 196, "symmetry": "A2u", "allowed_in": "infrared", "gruneisen_parameter": 1.3, "slope_cm-1_per_GPa": 3.3, "kinetic_energy_and_motion": "Ga 66%, Ir 27%"}, {"frequency_cm-1": 216, "symmetry": "B2u", "allowed_in": "neither Raman nor infrared", "gruneisen_parameter": 1.41, "slope_cm-1_per_GPa": 3.9, "kinetic_energy_and_motion": "Ga 91%"}, {"frequency_cm-1": 217, "symmetry": "A1g", "allowed_in": "Raman", "gruneisen_parameter": 1.24, "slope_cm-1_per_GPa": 3.5, "kinetic_energy_and_motion": "Ga 97%"}], "bulk_modulus_GPa": 77, "percent_change_of_axes_for_1_percent_of_volume": {"a": 0.42, "c": 0.16}}, "structure": {"cell": {"a": 5.634, "c": 8.651}, "sites": [["Eu", "4f", "1/3", "2/3", 0.0526], ["Ir", "2a", 0, 0, 0], ["Ga", "6h", 0.8406, 0.6812, 0.25]], "relaxed_in": "r²SCAN", "starting_structure": "a measured one from the Crystallography Open Database"}, "ground_state": {"method": "r²SCAN", "program": "dft", "energy_above_hull_meV_per_atom": 0, "magnetic_order": "antiferromagnetic", "kind_of_order_is_decided_in_this_method": false}, "notes_on_the_results": {"notes": ["If it's really a metal, free electrons largely hide the infrared lines.", "A separate calculation of its harmonic spectrum, by frozen waves, found no imaginary mode at its own wavevectors.", "The remaining notes are on the crystal's structure and ground state.", "The magnetic order is undecided, since the lowest states are too close to rank with confidence.", "Spin–orbit coupling takes the ground state's density of states at the Fermi level from 0.81 to 0.99 per eV per atom. So large a change may come from a sharp peak, and is then unreliable."]}, "run_times": {"this_property": ["r²SCAN relaxation in a fixed cell, 6 runs (24 atoms, 200 k-points, spin-polarised): from 76 s (1 step) to 2.6 min (4 steps) on 16 vCPUs (Intel Xeon), summing to 12 min.", "r²SCAN finite-difference Γ-point phonons with their ground state, 3 runs (24 atoms, 200 k-points, spin-polarised): 1.7 to 3.7 h each on 16 vCPUs, summing to 7.1 h.", "Together these used 117 vCPU-hours."]}}